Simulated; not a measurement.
{"formula": "GdPdCd", "space_group": "P-62m", "property": "orbital make-up of the electronic states", "method": {"name": "r²SCAN, with Löwdin's projections of the states", "program": "our DFT code", "known_error": "In our tests on 61 crystals, our DFT code and VASP agreed within 0.05 eV on a centre and 1 point on a share nine times in ten, but another choice of orbitals often changes a share by 10 to 60% of itself, and typically moves a centre by 0.1 eV, or by 0.3 for an early metal's d and 0.7 for a metal's p."}, "notes": ["Our DFT code projects the states on free atoms' orbitals, made orthogonal by Löwdin's method, and our own script averages over energy, so counts and shares are approximate.", "A shell's centre is the mean energy of the middle 80% of its filled states, over all its element's atoms, and its marks are the means around their 10% and 90% points. Its count includes its share of the bonds, so a formally empty shell has one too.", "In our tests against measurement (in arXiv:1505.05245 and arXiv:2007.11150), r²SCAN put the d states of Zn and Cd 1.6 to 3.2 eV too high.", "r²SCAN puts Gd's filled 4f states about 3 eV too high, and its empty ones too low.", "Energies are from the Fermi level, and states are counted down to −12 eV, or −17 for Gd 5d and Cd 4d. A shell may have gaps between its marks, so its centre is a mean and needn't be a level. Weight in a distant band can pull a mark far out, and the centre too.", "Densities of states are of both spins, and are converged to about 5%, except beside narrow peaks and in dips. Those at the Fermi level are averaged over about 0.1 eV, so beside a steep edge they take in its tail.", "The rest of the states lies in shells that aren't named, such as most elements' outer s, or in no orbital, as between the atoms. Most metals' empty p shells aren't projected on, so their neighbours' counts and shares take in part of that weight.", "The d shell of Gd is wide enough to take in part of the neighbours' states, so its weight in the filled states and at the Fermi level can be too high.", "These states are calculated without spin–orbit coupling, which would split Gd 4f.", "The remaining notes are on the crystal's structure and ground state.", "r²SCAN can choose the wrong magnetic order in a metal."], "caution": "The crystal's structure or ground state is in some doubt; see the notes after the results.", "values": {"filled_shells": {"Gd 5d": {"electrons_per_atom": 2.2, "centre_eV": -2.19, "lower_mark_eV": -4.9, "upper_mark_eV": -0.2}, "Gd 4f": {"electrons_per_atom": 7.0, "centre_eV": -5.7, "lower_mark_eV": -5.7, "upper_mark_eV": -5.7}, "Pd 4d": {"electrons_per_atom": 9.4, "centre_eV": -3.25, "lower_mark_eV": -4.1, "upper_mark_eV": -2.5}, "Cd 4d": {"electrons_per_atom": 9.9, "centre_eV": -9.03, "lower_mark_eV": -9.2, "upper_mark_eV": -8.8}}, "states_at_the_fermi_level_per_eV_per_atom": 0.6, "mean_states_per_eV_per_atom_in_ranges_from_the_fermi_level": {"−1.5 to 0 eV": 0.44, "−0.3 to 0 eV": 0.62, "0 to 0.3 eV": 0.67, "0 to 1.5 eV": 1.57}, "shares_at_the_fermi_level_percent": {"Gd 5d": 53, "Pd 4d": 7, "Gd 4f": 3, "the rest": 37}, "states_at_the_fermi_level_per_eV_per_atom_of_its_element": {"Gd 5d": 0.94, "Gd 4f": 0.049, "Pd 4d": 0.12, "Cd 4d": 0.009}}, "structure": {"cell": {"a": 7.605, "c": 3.949}, "sites": [["Gd", "3f", 0.4065, 0, 0], ["Pd", "1a", 0, 0, 0], ["Pd", "2d", "1/3", "2/3", 0.5], ["Cd", "3g", 0.7452, 0, 0.5]], "relaxed_in": "r²SCAN", "starting_structure": "a measured one from the Crystallography Open Database"}, "ground_state": {"method": "r²SCAN", "program": "our DFT code", "energy_above_hull_meV_per_atom": 0, "magnetic_order": "ferromagnetic", "kind_of_order_is_decided_in_this_method": false}, "notes_on_the_results": {"notes": ["Within 1.5 eV of the Fermi level the density of states, per eV and atom and averaged over about 0.1 eV, is highest (8.59) at +1.45 eV. Within 1.5 eV of the Fermi level it is lowest (0.31) at −1.10 eV.", "The remaining notes are on the crystal's structure and ground state.", "The magnetic order is undecided, since the lowest states are too close to rank with confidence."]}, "run_times": {"this_property": ["Our DFT code, r²SCAN single point with density of states (9 atoms, 324 k-points, 1,700-point k-mesh for the density of states, spin-polarised): 1.7 min on 16 vCPUs (AMD EPYC)."]}}